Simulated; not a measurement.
{"formula": "HfRh4", "space_group": "I4/m", "property": "Bader charges", "method": {"name": "r²SCAN, with Bader's analysis of the density", "program": "our DFT code", "known_error": "In our tests on over 100 crystals, our DFT code's and VASP's mean charges of an element differed by 0.01 e in the median, and by about 0.3 e at most, in perchlorates, where our DFT code's match a calculation with all the electrons."}, "notes": ["A Bader charge is not an oxidation state: in a salt it's usually smaller, and in an alloy it also counts how the atoms share the space.", "Our own script averages the atoms' charges, and gives any maximum of the density on a bond between two like atoms of a non-metal or metalloid to those atoms.", "Electrons between the atoms, as in an electride, count as an atom's unless the density has a maximum there.", "The values leave out spin–orbit coupling."], "values": {"mean_charges_e": {"Hf": 1.76, "Rh": -0.44}, "mean_basin_volumes_Å3": {"Hf": 11.8, "Rh": 15.7}}, "structure": {"cell": {"a": 6.144, "c": 3.943}, "sites": [["Hf", "2a", 0, 0, 0], ["Rh", "8h", 0.1928, 0.3997, 0]], "relaxed_in": "r²SCAN", "starting_structure": "a calculated one from the Alexandria database"}, "ground_state": {"method": "r²SCAN", "program": "our DFT code", "energy_above_hull_meV_per_atom": 97, "magnetic_order": "none"}, "run_times": {"this_property": ["Our DFT code, r²SCAN single point with Bader charges (5 atoms, 1,215 k-points): 26 s on 4 vCPUs (Intel Xeon)."]}}